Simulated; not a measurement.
{"formula": "Zr2NiOsBi2", "space_group": "I-42d", "property": "Bader charges", "method": {"name": "r²SCAN, with Bader's analysis of the density", "program": "our DFT code", "known_error": "In our tests on over 100 crystals, our DFT code's and VASP's mean charges of an element differed by 0.01 e in the median, and by about 0.3 e at most, in perchlorates, where our DFT code's match a calculation with all the electrons."}, "notes": ["A Bader charge is not an oxidation state: in a salt it's usually smaller, and in an alloy it also counts how the atoms share the space.", "Our own script averages the atoms' charges, and gives any maximum of the density on a bond between two like atoms of a non-metal or metalloid to those atoms.", "The values leave out spin–orbit coupling.", "The remaining notes are on the crystal's structure and ground state.", "Without spin–orbit coupling, the gap in r²SCAN of a compound of Pb, Bi or Po can be far wider than the real one, as it is in PbTe and Bi₂Te₃."], "structure": {"cell": {"a": 6.358, "c": 12.689}, "sites": [["Zr", "8d", 0.2533, 0.25, 0.125], ["Ni", "4a", 0, 0, 0], ["Os", "4b", 0, 0, 0.5], ["Bi", "8d", 0.7608, 0.25, 0.125]], "relaxed_in": "r²SCAN", "starting_structure": "a calculated one from the Open Quantum Materials Database"}, "values": {"mean_charges_e": {"Zr": 1.54, "Ni": -0.88, "Os": -1.55, "Bi": -0.32}, "mean_basin_volumes_Å3": {"Zr": 15.6, "Ni": 17.3, "Os": 25.1, "Bi": 27.3}}, "ground_state": {"method": "r²SCAN", "program": "our DFT code", "energy_above_hull_meV_per_atom": 31, "magnetic_order": "none"}, "run_times": {"this_property": ["Our DFT code, r²SCAN single point with Bader charges (12 atoms, 147 k-points): 70 s on 4 vCPUs (Intel Xeon)."]}}